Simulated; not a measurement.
{"series": "Loss of Me from GaMeₙ(NH2)₃₋ₙ as a radical, in the gas", "what_changes": "the number of Me ligands, n", "about": "These values are gathered from the members' own records, and the series may have further members that aren't given here. A pair of members is compared in the methods that have both. The methods disagree on it if two put it in opposite orders, each by more than any stated margin, and it's otherwise too close to tell if one is within that margin. Signs are counted likewise. A percentage is null where the mean size is within the margin. Agreement between methods doesn't show that they're right.", "quantities": [{"quantity": "the reaction's enthalpy at 298 K, in kJ/mol", "methods_and_checks": ["Single points, in Gaussian bases, on PBE0-D3(BJ) structures, with shared vibrational and spin–orbit terms. CCSD(T) is in a triple-zeta basis, with MP2's correction to quadruple zeta. A member may never have been made. The check that follows covers only the members that are marked as within it. On 36 measured main-group bond enthalpies (nearly all to H, halogens or alkyls, and none of them to Ga or In), ωB97M-V is off by a mean of 10 kJ/mol (3.1%), and passes the marks that were set beforehand."], "members": [{"member": "GaMe(NH2)2", "note": "In PBE0-D3(BJ), GaMe(NH2)2 keeps 1 stray imaginary mode, of up to 85i cm⁻¹, which pushing the atoms that way didn't remove.", "ωB97M-V": 329.9, "PBE0-D3(BJ)": 318.5, "r²SCAN-D4": 301.0, "ωB97M(2)": 332.7, "CCSD(T)": 331.3}, {"member": "GaMe2(NH2)", "ωB97M-V": 322.6, "PBE0-D3(BJ)": 312.4, "r²SCAN-D4": 297.0, "ωB97M(2)": 325.9, "CCSD(T)": 324.4}, {"member": "GaMe3", "ωB97M-V": 317.3, "PBE0-D3(BJ)": 307.4, "r²SCAN-D4": 292.7, "ωB97M(2)": 321.5, "CCSD(T)": 319.2}], "agreement": {"margin": 4.0, "all methods": {"on_each_member's_sign": {"agree": 3, "disagree": 0}, "on_each_pair's_order": {"agree": 2, "disagree": 0, "too_close_to_tell": 1}}, "PBE0-D3(BJ) against ωB97M-V": {"on_each_member's_sign": {"agree": 3, "disagree": 0}, "on_each_pair's_order": {"agree": 3, "disagree": 0}, "mean_difference": -10.5, "mean_absolute_difference_as_percent_of_the_mean_size": 3.2, "mean_absolute_difference_in_changes_between_members_as_percent_of_their_mean_size": 11.9}, "r²SCAN-D4 against ωB97M-V": {"on_each_member's_sign": {"agree": 3, "disagree": 0}, "on_each_pair's_order": {"agree": 2, "disagree": 0, "too_close_to_tell": 1}, "mean_difference": -26.4, "mean_absolute_difference_as_percent_of_the_mean_size": 8.2, "mean_absolute_difference_in_changes_between_members_as_percent_of_their_mean_size": 34.1}, "ωB97M(2) against ωB97M-V": {"on_each_member's_sign": {"agree": 3, "disagree": 0}, "on_each_pair's_order": {"agree": 3, "disagree": 0}, "mean_difference": 3.43, "mean_absolute_difference_as_percent_of_the_mean_size": 1.1, "mean_absolute_difference_in_changes_between_members_as_percent_of_their_mean_size": 11.1}, "CCSD(T) against ωB97M-V": {"on_each_member's_sign": {"agree": 3, "disagree": 0}, "on_each_pair's_order": {"agree": 3, "disagree": 0}, "mean_difference": 1.7, "mean_absolute_difference_as_percent_of_the_mean_size": 0.5, "mean_absolute_difference_in_changes_between_members_as_percent_of_their_mean_size": 4.0}}}, {"quantity": "the length of the bond that breaks, in Å", "methods_and_checks": ["Relaxed in PBE0-D3(BJ), in the DFT code. On 33 measured gas-phase bond lengths, PBE0-D3(BJ) is off by a mean of 0.009 Å (0.5%), and passes the marks that were set beforehand."], "members": [{"member": "GaMe(NH2)2", "PBE0-D3(BJ)": 1.943}, {"member": "GaMe2(NH2)", "PBE0-D3(BJ)": 1.954}, {"member": "GaMe3", "PBE0-D3(BJ)": 1.965}]}]}